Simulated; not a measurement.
{"formula": "Sr2GaAsSe5", "space_group": "Cmc2_1", "property": "band gap under pressure", "method": {"name": "r²SCAN+rVV10, from cells of slightly less and more volume with the shape and atoms relaxed, at 0 K", "program": "dft", "known_error": "In our tests of r²SCAN on nine mostly stiff crystals without moments, the gap's dE/d ln V was on average 1.0 eV from the measured one and its dE/dP 7 meV per GPa, though a soft crystal's error per GPa can be many times that."}, "notes": ["The remaining notes are on the crystal's structure and ground state.", "The gap in r²SCAN+rVV10 is typically 20 to 30% too narrow, by our tests."], "caution": "Some of these results are doubtful; see the notes after them.", "values": {"gap_slope_with_pressure_meV_per_GPa": 8.9, "gap_slope_with_log_volume_eV": -0.42, "least_direct_gap_slope_with_log_volume_eV": -0.79, "hydrostatic_bulk_modulus_GPa": 47.5}, "structure": {"cell": {"a": 4.032, "b": 18.259, "c": 12.515}, "sites": [["Sr", "4a", 0, 0.1116, 0], ["Sr", "4a", 0, 0.1283, 0.378], ["Ga", "4a", 0, 0.4358, 0.2418], ["As", "4a", 0, 0.2183, 0.661], ["Se", "4a", 0, 0.0453, 0.6333], ["Se", "4a", 0, 0.2804, 0.0209], ["Se", "4a", 0, 0.3115, 0.3142], ["Se", "4a", 0, 0.3507, 0.6861], ["Se", "4a", 0, 0.4981, 0.905]], "relaxed_in": "r²SCAN+rVV10", "starting_structure": "a calculated one from the Alexandria database"}, "ground_state": {"method": "r²SCAN+rVV10", "program": "dft", "energy_above_hull_meV_per_atom": 16, "band_gap_eV": 1.34, "magnetic_order": "none"}, "notes_on_the_results": {"notes": ["With 2% less and more volume (steps of 0.02 in ln V), and the shape and atoms relaxed, the pressure changes by +1.00 and −0.91 GPa, which is a bulk modulus of 47.5 GPa. Each 1% of volume changes a by 0.24%, b by 0.40% and c by 0.36%.", "The r²SCAN+rVV10 gap changes by +7 meV when squeezed and by −10 meV when stretched, so dE/d ln V is −0.42 eV and dE/dP is 8.9 meV per GPa.", "The least direct gap changes by +15 meV when squeezed and by −16 meV when stretched, so its dE/d ln V is −0.79 eV and its dE/dP is 16.7 meV per GPa.", "A small strain leads to a lower energy, so the structure may be unstable, and these results are for it with its symmetry kept.", "A slope of under 1 eV in the volume is within the method's error, so even its sign is unsure."]}, "run_times": {"this_property": ["r²SCAN+rVV10 relaxation in a fixed cell, 6 runs (18 atoms, 80 k-points): from 28 s (5 steps) to 52 s (7 steps) on 16 vCPUs (AMD EPYC), summing to 3.9 min.", "r²SCAN+rVV10 single point with band energies, 3 runs (18 atoms, bands at 56 k-points): from 19 s (20 k-points) to 21 s (24 k-points) on 16 vCPUs (AMD EPYC), summing to 59 s.", "Together these used 78 vCPU-minutes."]}}